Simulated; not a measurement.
{"formula": "Mn3Pt12Au", "space_group": "P4/mmm", "property": "Mössbauer parameters", "of": {"nucleus": "197Au"}, "method": {"name": "r²SCAN", "program": "dft", "known_error": "Those of linear gold(I) were 11 to 38% too small, and those of square-planar gold(III) up to 1.9 mm/s off, most of all where the measured one is near zero. These runs use the DFT code's usual PAW data, as the ground state did."}, "notes": ["The hyperfine field rests on the calculated magnetic order, leaves out its orbital and dipolar parts, which can be as large, and isn't given as a value. It has hardly been tested at this nucleus, and may be several times off.", "Spin–orbit coupling is left out, which can move the gradients at and beside Pt and Au. In our tests it moved some heavy elements' by next to nothing, and Bi's in Bi₂Se₃ by over half.", "The gradients are those of the magnetic state, whose order, uneven filling of the orbitals or slight distortion can give a site a gradient or an asymmetry that the structure's symmetry forbids.", "The remaining notes are on the crystal's structure and ground state.", "r²SCAN can give a metal moments that are too large, or that the real one lacks, and can choose the wrong order."], "caution": "The crystal's structure or ground state is in some doubt; see the notes after the results.", "values": {"sites": {"Au": {"isomer_shift_mm_per_s": null, "quadrupole_splitting_mm_per_s": 0.39, "Vzz_1e21_V_per_m2": 3.71, "asymmetry": 0, "Vzz_axis": "along c", "contact_hyperfine_field_T": null}}}, "structure": {"cell": {"a": 3.921, "c": 15.783}, "sites": [["Mn", "1a", 0, 0, 0], ["Mn", "2g", 0, 0, 0.2474], ["Pt", "1c", 0.5, 0.5, 0], ["Pt", "1d", 0.5, 0.5, 0.5], ["Pt", "2h", 0.5, 0.5, 0.2465], ["Pt", "4i", 0, 0.5, 0.1234], ["Pt", "4i", 0, 0.5, 0.3691], ["Au", "1b", 0, 0, 0.5]], "relaxed_in": "r²SCAN", "starting_structure": "a calculated one from the Alexandria database"}, "ground_state": {"method": "r²SCAN", "program": "dft", "energy_above_hull_meV_per_atom": 17, "magnetic_order": "antiferromagnetic", "kind_of_order_is_decided_in_this_method": false}, "notes_on_the_results": {"notes": ["The parameters are for atoms at rest. Velocities are for the γ ray of 77.3 keV. The splitting has the sign of eQVzz, for the ground level's tabulated quadrupole moment Q of +547 mb (Stone, IAEA, INDC(NDS)-0833, 2021).", "At Au the isomer shift comes out as −0.07 mm/s.", "At Au, a coarser mesh of k-points changes the quadrupole splitting by 0.03 mm/s.", "At Au the calculation gives a contact hyperfine field of zero.", "By Löwdin's projections in the DFT code, Au's d orbitals hold 9.66 electrons, and dxy + dx²−y² − (dxz + dyz)/2 − dz² is −0.01, with z along the axis of Vzz. These counts move charge from anions to cations, so they compare only between sites with like neighbours, and to about 0.03 electron. A positive imbalance makes Vzz more positive, but uneven p orbitals, which aren't counted, often outweigh it.", "The isomer shift is against a source in Pt, from the density at the nucleus by a straight line that is fitted to the measured shifts of 12 sites. It misses those by nearly a fifth of their range, so the shift isn't given as a value.", "The remaining notes are on the crystal's structure and ground state.", "The magnetic order is undecided, since the lowest states are too close to rank with confidence."]}, "run_times": {"this_property": ["r²SCAN single point with electric field gradients (32 atoms, 196 k-points, spin-polarised): 3.6 min on 16 vCPUs (Intel Xeon).", "r²SCAN single point with electric field gradients on a coarser k-mesh as a check (32 atoms, 128 k-points, spin-polarised): 4.4 min on 16 vCPUs (Intel Xeon).", "r²SCAN single point (32 atoms, 576 k-points, spin-polarised): 7.0 min on 16 vCPUs (Intel Xeon).", "Together these used 4.0 vCPU-hours."]}}